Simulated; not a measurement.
{"formula": "Cu2MgO4", "space_group": "P3m1", "property": "relaxed structure and formation energy", "method": {"name": "r²SCAN", "program": "dft", "known_error": "On oxides and halides in our tests, it missed measured formation enthalpies by 0.07 eV per atom and volumes by 1% on average. Its competing phases and elements may have used any of our builds. Put on one zero, their energies agreed within 0.13 meV per atom in nine of ten, but about one magnetic run in fifty ended in another state."}, "notes": ["A learned potential took the relaxation's first steps, and DFT finished it. No distortion of lower symmetry was looked for, except any that an order of spins or orbitals brings, so the crystal may be unstable against one.", "The hull is built from a list of measured and predicted phases of these elements, in the same method. Most of those were relaxed by a learned potential and then loosely by DFT, which in a few left the potential's cell as it was.", "In our tests the cohesive energies of 22 transition metals missed by 0.4 eV per atom on average, and a compound carries its elements' errors in proportion.", "The states at the Fermi level are averaged over about 0.1 eV.", "A label such as Cu1 counts that element's sites, in the structure's order.", "The formation energy is relative to fcc Cu, hcp Mg and O₂ molecules.", "Without a U, r²SCAN can turn an insulating oxide or halide with moments into a metal.", "r²SCAN can give a metal moments that are too large, or that the real one lacks, and can choose the wrong order."], "caution": "Some of these results are doubtful; see the notes after them.", "values": {"formation_energy_eV_per_atom": -1.236, "energy_above_hull_meV_per_atom": 60, "cohesive_energy_eV_per_atom": 4.22, "band_gap_eV": 0.0, "states_at_fermi_level_per_eV_per_atom": 0.17, "unenhanced_sommerfeld_coefficient_mJ_per_K2_per_mol_of_atoms": 0.39, "density_g_per_cm3": 5.05, "volume_Å3_per_atom": 10.12, "magnetic_order": "ferrimagnetic", "kind_of_order_is_decided_in_this_method": false, "net_moment_μB_per_formula_unit": 2.67, "dimensions_of_bonding": 3, "is_polar": true, "nearest_neighbours_Å": {"Cu–O": 1.9, "Mg–O": 1.93}, "neighbours": {"Cu1 and Cu3": "4 O at 1.90 to 1.94 Å [CuO₄ tetrahedron]", "Cu2, Cu4, Cu5 and Cu6": "6 O at 1.94 to 2.04 Å [CuO₆ octahedron, angles 84 to 96°]", "Mg1, Mg3, Mg4 and Mg5": "4 O at 1.93 to 2.00 Å [MgO₄ tetrahedron]", "Mg2 and Mg6": "6 O at 2.01 to 2.06 Å [MgO₆ octahedron, angles 83 to 96°]", "O1 and O4": "4 Cu at 1.92 to 2.04 Å", "O2, O3, O5, O6, O7 and O12": "3 Cu at 1.96 to 2.00 Å and 1 Mg at 1.96 to 2.00 Å", "O8 and O10": "3 Cu at 1.90 to 1.98 Å and 1 Mg at 2.05 to 2.06 Å", "O9 and O11": "2 Mg at 1.93 to 2.02 Å and 2 Cu at 1.94 to 1.95 Å"}, "shortest_distances_of_other_pairs_Å": {"Cu–Mg": 2.88, "Cu–Cu": 2.92, "Mg–Mg": 3.44}, "lowest_mixture_of_other_formulas": [{"formula": "Cu3O4", "space_group": "P2_1/c", "share_of_atoms": 0.667, "formation_energy_eV_per_atom": -0.668, "structure_is_by_analogy": true}, {"formula": "MgO", "space_group": "Fm-3m", "share_of_atoms": 0.286, "formation_energy_eV_per_atom": -2.973, "structure_is_from": "the Materials Project"}, {"formula": "O2", "space_group": "C2/m", "share_of_atoms": 0.048, "formation_energy_eV_per_atom": -0.028, "structure_is_from": "the Materials Project"}], "energy_above_that_mixture_meV_per_atom": 60}, "structure": {"cell": {"a": 5.862, "c": 14.287}, "sites": [["Cu", "1a", 0, 0, 0], ["Cu", "1a", 0, 0, 0.3801], ["Cu", "1b", "1/3", "2/3", 0.6681], ["Cu", "3d", 0.1671, 0.8329, 0.2137], ["Cu", "3d", 0.5009, 0.4991, 0.8808], ["Cu", "3d", 0.8339, 0.1661, 0.548], ["Mg", "1a", 0, 0, 0.7618], ["Mg", "1b", "1/3", "2/3", 0.0504], ["Mg", "1b", "1/3", "2/3", 0.4259], ["Mg", "1c", "2/3", "1/3", 0.0941], ["Mg", "1c", "2/3", "1/3", 0.3361], ["Mg", "1c", "2/3", "1/3", 0.7159], ["O", "1a", 0, 0, 0.1347], ["O", "1a", 0, 0, 0.6216], ["O", "1b", "1/3", "2/3", 0.2882], ["O", "1b", "1/3", "2/3", 0.8038], ["O", "1c", "2/3", "1/3", 0.4752], ["O", "1c", "2/3", "1/3", 0.9547], ["O", "3d", 0.1503, 0.8497, 0.4687], ["O", "3d", 0.1781, 0.8219, 0.9574], ["O", "3d", 0.4876, 0.5124, 0.1392], ["O", "3d", 0.5105, 0.4895, 0.6245], ["O", "3d", 0.8195, 0.1805, 0.8056], ["O", "3d", 0.85, 0.15, 0.2936]], "relaxed_in": "r²SCAN", "before_relaxation": {"source": "a calculated one from the Materials Project", "space_group": "P3m1", "cell": {"a": 5.944, "c": 14.432}, "sites": [["Cu", "1a", 0, 0, 0], ["Cu", "1a", 0, 0, 0.3791], ["Cu", "1b", "1/3", "2/3", 0.669], ["Cu", "3d", 0.1672, 0.8328, 0.2128], ["Cu", "3d", 0.5009, 0.4991, 0.8801], ["Cu", "3d", 0.8337, 0.1663, 0.5473], ["Mg", "1a", 0, 0, 0.7619], ["Mg", "1b", "1/3", "2/3", 0.0479], ["Mg", "1b", "1/3", "2/3", 0.4259], ["Mg", "1c", "2/3", "1/3", 0.0937], ["Mg", "1c", "2/3", "1/3", 0.336], ["Mg", "1c", "2/3", "1/3", 0.7143], ["O", "1a", 0, 0, 0.1328], ["O", "1a", 0, 0, 0.6213], ["O", "1b", "1/3", "2/3", 0.289], ["O", "1b", "1/3", "2/3", 0.8008], ["O", "1c", "2/3", "1/3", 0.4744], ["O", "1c", "2/3", "1/3", 0.957], ["O", "3d", 0.1496, 0.8504, 0.4667], ["O", "3d", 0.1797, 0.8203, 0.9534], ["O", "3d", 0.4862, 0.5138, 0.1385], ["O", "3d", 0.5103, 0.4897, 0.6228], ["O", "3d", 0.8183, 0.1817, 0.8052], ["O", "3d", 0.8499, 0.1501, 0.2905]]}}, "notes_on_the_results": {"notes": ["Through its 4 to 6 O, each Cu shares edges with 0 to 6 Cu and 0 to 2 Mg, and corners with 0 to 9 Cu (Cu–O–Cu 122 to 124°) and 3 to 6 Mg. Through their 4 O, Mg1 and Mg4 each share corners with 9 Cu and 3 Mg (Mg–O–Mg 121 to 122°). Through their 6 O, Mg2 and Mg6 each share edges with 6 Cu, and corners with 3 Cu and 3 Mg (Mg–O–Mg 121 to 122°). Through their 4 O, Mg3 and Mg5 each share corners with 12 Cu.", "Another structure of this formula, one from the Materials Project in space group I4_1/a, lies 49 meV per atom below the crystal. That structure has a formation energy of −1.285 eV per atom and 9.6 Å³ per atom, and is listed with 14 atoms in its primitive cell. On its own mesh of k-points, that structure's gap is 0.9 eV in r²SCAN (a full calculation, which looks between those k-points, may find it up to 1 eV narrower, or closed).", "The magnetic order is undecided, since the lowest states are too close to rank with confidence."]}, "run_times": {"relaxation_and_ground_state": ["The learned potential PET-MAD, first guess at the structure, which DFT may not use (42 atoms): 17 s on 4 vCPUs (AMD EPYC).", "r²SCAN single point, 66 runs: from 22 s (42 atoms, 72 k-points, light settings) to 3.1 min (84 atoms, 144 k-points, spin-polarised) on 16 vCPUs (Intel Xeon), summing to 68 min.", "r²SCAN relaxation, 5 runs (spin-polarised): from 2.3 min (42 atoms, 144 k-points, 6 steps) to 6.4 min (84 atoms, 98 k-points, 5 steps) on 16 vCPUs (Intel Xeon), summing to 18 min.", "r²SCAN single point with band energies, 3 runs (42 atoms, 288 k-points, spin-polarised): from 95 s (bands at 15 k-points) to 3.6 min (bands at 99 k-points) on 16 vCPUs (Intel Xeon), summing to 7.6 min.", "Together these used 25 vCPU-hours."]}}